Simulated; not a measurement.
{"formula": "Ba3Sr2CaO6", "space_group": "C2/m", "property": "lattice thermal conductivity", "of": {"temperature_K": 600}, "method": {"name": "the phonons' Boltzmann equation with three-phonon, four-phonon and isotope scattering, and wave-like tunnelling between branches, on forces from r²SCAN", "program": "The DFT code, phono3py 4.13 and FourPhonon 1.3, with our own scripts for the force constants", "known_error": "In our tests near 300 K, some in PBEsol, crystals that were too anharmonic for this method or had imaginary modes came out at 0.3 to 4 times the measured value."}, "notes": ["Ba and Sr are ordered here on sites with like surroundings, over which a real sample may mix them at random. The conductivity is the ordered model's. Scattering by disorder is left out, so the disordered alloy's may be several times lower, above all where it mixes unlike masses.", "An element's sites are numbered in the order in which the structure lists them.", "Wavevectors q are in the reciprocal axes of the conventional cell.", "The remaining notes are on the crystal's structure and ground state.", "The gap in r²SCAN is typically 20 to 30% too narrow, by our tests."], "caution": "Some of these results are doubtful; see the notes after them.", "values": {"conductivity_W_per_m_K": null}, "structure": {"cell": {"a": 6.465, "b": 11.194, "c": 6.517, "beta": 109.3}, "sites": [["Ba", "2a", 0, 0, 0], ["Ba", "4g", 0, 0.3344, 0], ["Sr", "4h", 0, 0.167, 0.5], ["Ca", "2d", 0, 0.5, 0.5], ["O", "4i", 0.2537, 0, 0.7302], ["O", "8j", 0.2376, 0.3387, 0.7288]], "relaxed_in": "r²SCAN", "starting_structure": "a calculated one from the Alexandria database"}, "ground_state": {"method": "r²SCAN", "program": "dft", "energy_above_hull_meV_per_atom": 54, "magnetic_order": "none"}, "notes_on_the_results": {"notes": ["The conductivity isn't settled, since at 600 K the calculated widths of its phonons are on average 18.8% of their frequencies, counting none as over 100%, and we trust this perturbation theory only up to 8%. Without four-phonon scattering, whose calculated rates are unsure once they are so high, the mean width would be 10.6%. The fitted force constants give no imaginary phonon.", "The solution itself came to 1.29 W/(m K), as a mean over directions. That and the figures below may be far off, and count as no values. In our tests, crystals that were too anharmonic mostly came out at 0.4 to 0.9 times their measured conductivities, but CuI at 4 times. The force constants were fitted to the forces in 118 randomly displaced supercells, with Born charges found by perturbation theory with r²SCAN.", "By direction, the solution came to 1.33 W/(m K) along a, 1.23 along b and 1.35 along c, and its principal values are 1.23, 1.26 and 1.38. The lowest lies along b.", "The heat capacity is 2.18 MJ/(m³ K). In displacements as large as classical thermal motion's, the cubic forces are 24% of the harmonic ones. The strongest bonds set that figure, which says little of a loosely held atom. Over all the modes, most of which carry little heat, the phonons' widths are on average 18.8% of their frequencies, and would be 10.6% without four-phonon scattering. Four-phonon collisions make 20% of the scattering of those that carry the heat.", "Half of the heat is carried by phonons below 55 cm⁻¹, and nine tenths below 305, in a spectrum that reaches 454. Half is carried by free paths of over 6.0 nm, in modes that hold 0.91% of the heat capacity. Half is carried by phonons that are faster than 2.5 km/s, and half by those that live longer than 2.1 ps. These medians follow whichever modes still carry the heat, so more scattering can raise them.", "By frequency, in steps of 50 cm⁻¹ from zero, the shares of the heat are 46, 28, 10, 1, 2, 2, 3 and 4%, with 3% above 400. By branch, counted from the lowest at each wavevector, the first 6 carry 21, 24, 19, 2, 3 and 2%, and the other 30 together 29%.", "These are the 8 modes with the largest shares of the heat on this mesh of 810 wavevectors, each with its number of equivalent wavevectors, its frequency, speed and lifetime, and their joint share: branch 2 at q = (1/9, 0, −1/9), ×2, 20 cm⁻¹, 2.8 km/s, 56 ps, 4.6%; branch 3 at q = (0, 0, 1/9), ×2, 32 cm⁻¹, 5.2 km/s, 12 ps, 3.4%; branch 1 at q = (1/9, 0, −1/9), ×2, 19 cm⁻¹, 2.6 km/s, 42 ps, 3.1%; branch 1 at q = (0, 1/5, 0), ×2, 17 cm⁻¹, 2.7 km/s, 37 ps, 3.0%; branch 3 at q = (1/9, 0, 0), ×2, 31 cm⁻¹, 5.0 km/s, 10 ps, 2.6%; branch 1 at q = (0, 1/5, 1/9), ×4, 24 cm⁻¹, 2.7 km/s, 12 ps, 1.6%; branch 1 at q = (1/9, 1/5, 0), ×4, 23 cm⁻¹, 2.6 km/s, 13 ps, 1.6%; branch 3 at q = (0, 1/5, 0), ×2, 30 cm⁻¹, 5.0 km/s, 5.9 ps, 1.6%. The modes nearest Γ also stand for the longer waves that the mesh misses, so their shares, and those of the lowest frequencies, depend on the mesh. The four-phonon rates are sampled at random, so the lifetime and share of a mode that is scattered mostly that way can be far off.", "It would be 17% higher without four-phonon scattering, the same with one isotope of each element, and the same by relaxation times, which treat every collision as resisting the flow. Tunnelling between modes gives 38% of it, or 0.49 W/(m K), which is left out of the shares of the heat above. Our own correction for the longest sound waves, which phono3py's mesh samples poorly, gives 8% of the conductivity. In grains of 100 nm, whose walls scatter every phonon, it is 1.16 W/(m K), or 90% as much. That includes 0.49 W/(m K) of tunnelling, which was calculated again with the walls' scattering added to the modes' widths. Of the heat in those grains, tunnelling aside, half is carried below 64 cm⁻¹ and nine tenths below 328, and the lowest three branches carry 57%. With tunnelling, the conductivity within such a grain is 1.19 W/(m K) along a, 1.13 along b and 1.18 along c. Tunnelling isn't calculated again for the mean values without four-phonon scattering and with one isotope of each element, but is held at 0.49 W/(m K).", "By the fitted force constants, the lowest optical mode at Γ is 76 cm⁻¹, with 91% of its kinetic energy on Ba (91% on Ba2); and the lowest mode of the waves that double the cell, at q = (0, 0, 1/2), is 53 cm⁻¹, moving the atoms mostly along b, with 99% of its kinetic energy on Ba (70% on Ba2 and 29% on Ba1). A mode can be low because its atoms are heavy, so these shares needn't show which atom is held most loosely.", "At 600 K its phonons are strongly damped. Heat then also shifts their frequencies, which is left out, and can change the value by a third or more.", "A separate calculation of its harmonic spectrum, by frozen waves, found no imaginary mode at its own wavevectors."]}, "run_times": {"this_property": ["Drawing of randomly displaced supercells: 2 s on 4 vCPUs (AMD EPYC).", "r²SCAN single point, 62 runs: from 6 s to 12 s (both of those: 60 atoms, 4 k-points) on 16 vCPUs, summing to 9.0 min.", "r²SCAN single point, 60 runs: from 11 s (36 atoms, 4 k-points) to 25 s (36 atoms, 9 k-points) on 4 vCPUs (AMD EPYC), summing to 17 min.", "r²SCAN DFPT permittivity and Born charges with their ground state (12 atoms, 84 k-points, further k-points of its own for the field's response): 17 s on 16 vCPUs (AMD EPYC).", "phono3py and FourPhonon, phonon Boltzmann transport with three-phonon scattering and randomly sampled four-phonon processes, after a fit of force constants to given forces (12 atoms, 810 three-phonon q-points): 6.9 min on 16 vCPUs (AMD EPYC).", "Together these used 5.4 vCPU-hours."]}}